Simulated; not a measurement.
{"formula": "In2O3", "space_group": "Ia-3", "property": "point defect", "of": {"defect": "As on In's site", "site": ["In", "8a", 0, 0, 0]}, "method": {"name": "HSE06 supercell at one k-point, with the atoms relaxed from where r²SCAN left them after a search in PBEsol, and corrected for its size, with r²SCAN's changes of energy in a larger supercell of 160 atoms", "program": "VASP 6.6.1, with our DFT code for the band gap and the permittivities, and pydefect 0.10.1 for the correction", "known_error": "This sort of defect wasn't checked systematically, but donors' levels deeper than 0.1 eV were 0.3 eV from measured ones on average, and anion vacancies' 0.5 eV; those tests had no larger supercell and no relaxation in the hybrid. This method failed a later check on impurities of many sorts, though it would have passed without the cases in Ge. It missed 11 of 52 measured levels, and we allowed at most a fifth. With each missed one put at a band edge, it was off by 17% of the gap on average, and a guess of mid-gap by 24%. That leaves out 54 more, which it hadn't settled or hadn't been run for. Of the 33 in hosts other than Ge it missed 2, and was off by 9%, against that guess's 24%."}, "notes": ["Only the nearest neighbours are listed, so longer bonds may be left out. An element's sites are numbered in the order in which the structure lists them.", "The remaining notes are on the crystal's structure and ground state.", "The gap of an oxide of Zn, Cd, In or tetravalent Sn in r²SCAN is often half the real one."], "caution": "Some of these results are doubtful; see the notes after them.", "values": {"host_band_gap_eV": 2.6, "stable_charges": null, "transition_levels": [{"charges": "+2/+1", "above_valence_band_eV": null, "below_conduction_band_eV": null}, {"charges": "+1/0", "above_valence_band_eV": null, "below_conduction_band_eV": null}]}, "structure": {"cell": {"a": 10.158}, "sites": [["In", "8a", 0, 0, 0], ["In", "24d", 0.2839, 0, 0.25], ["O", "48e", 0.0954, 0.1402, 0.6321]], "relaxed_in": "r²SCAN", "starting_structure": "a measured one from the Crystallography Open Database"}, "ground_state": {"method": "r²SCAN", "program": "our DFT code", "energy_above_hull_meV_per_atom": 0, "magnetic_order": "none"}, "notes_on_the_results": {"notes": ["Charges from +2 to 0 were calculated, in a supercell of 80 atoms whose images lie 10.2 Å apart. There, at one mean-value k-point, away from Γ, VASP relaxed 23 defect structures with PBEsol, and then, with r²SCAN, the best at each charge that the defect held. A relaxation stops, often at its first step in the second functional, once it is predicted to gain under 4 meV more in the first or 8 meV in the second, and that gain is counted. One that runs out of steps may have up to 50 meV left. The size correction (after Kumagai and Oba) uses a static permittivity of 10.5. Each of two sites of In had its own search through the charges. The numbers here are for the site In1, on which the defect costs least in PBEsol at a charge of +2.", "VASP then relaxed the perfect cell and three of the defect's structures in HSE06, on the same lattice. The perfect cell's atoms hardly moved. The valence-band top is the perfect cell's highest level, moved by r²SCAN's step from its k-point to the true top, and the gap of 2.6 eV is HSE06's by our DFT code.", "With r²SCAN, VASP also relaxed the states that are stable or nearly so in a larger supercell, of 160 atoms whose images lie 14.4 Å apart, and corrected them likewise. That changed their energies by −0.10 eV at +2 and +0.04 eV at 0. HSE06 wasn't run in that cell, and its energies at those charges are given the same changes.", "As the Fermi level rises through the gap, the defect's charge seems to go from +2 to +1, then 0. (+2/+1) isn't settled: at a charge of +1, the search for a trapped electron found only one that has at most a quarter of its orbital on any one atom, and whose depth this method can't give. (+1/0) isn't settled: at a charge of +1, the search for a trapped electron found only one that has at most a quarter of its orbital on any one atom, and whose depth this method can't give. It isn't known whether the defect can turn negative.", "Counting from the valence-band top, the study from r²SCAN's energies, in the same gap, has (+2/+1) not settled; (+1/0) not settled. Not all of that study's levels are settled.", "At a charge of +2, it has 6 O at 1.89 Å, where In had 6 O at 2.18 Å.", "The defect's own relaxation in HSE06 gained 0.02 eV at +2, 0.02 eV at +1 and 0.02 eV at 0.", "The levels on the other site are only for information, and are from r²SCAN's energies in the first supercell, counted from HSE06's valence-band top. On In2 it costs 0.28 eV more in mid-gap, and has (+2/0) unsettled at 2.48 eV. So a lower state on another site may have been missed.", "These further numbers aren't settled. By HSE06's own states, at +2, +1 and 0, the metastable (+1/0) lies 0.00 eV below the conduction-band bottom, and (+2/+1) lies 0.19 eV inside the conduction band. The energy of an electron in a wide orbital depends on the cell. At its one k-point, the perfect crystal's lowest empty level lies 0.94 eV above the conduction-band bottom, and the electron gains up to 0.12 eV by exchange with itself.", "HSE06 often makes so wide a gap too narrow, by a few tenths of an eV or, in the widest, by over 2 eV, so levels may lie further from one edge or both than is given, and one just inside the true gap may be missed.", "This defect has settled charges or levels only in r²SCAN, so no other functional confirms them. The defect wasn't calculated in DD-RSH-CAM.", "Across a series of dopants on In's site in this crystal, r²SCAN and HSE06 mostly agree on the trend of the levels that both give as values. Among 13 dopants, 40 pairs of those levels have the same charges and lie at least 5% of the gap apart in some functional, and both put 38 of these pairs in the same order. That leaves out any level that one of them doesn't settle, on which they may agree less. On whether a dopant can turn positive, negative, both or neither anywhere in the gap, they agree for 12 of the 14 whose stable charges both give. DD-RSH-CAM has too few of those levels to be compared."]}, "run_times": {"this_property": ["Our DFT code, r²SCAN single point (40 atoms, 3×3×3 k-mesh): 7 s on 4 vCPUs (AMD EPYC).", "Our DFT code, HSE06 single point with band energies (40 atoms, 3×3×3 k-mesh, bands at 4 k-points): 1.7 min on 32 vCPUs (AMD EPYC).", "Our DFT code, r²SCAN single point with band energies (40 atoms, 32 k-points, bands at 4 k-points): 18 s on 4 vCPUs (AMD EPYC).", "Our DFT code, r²SCAN DFPT Γ-point phonons, permittivity and Born charges with their ground state (40 atoms, 3×3×3 k-mesh, further k-points of its own for the field's response): 2.6 min on 16 vCPUs (AMD EPYC).", "pydefect, finite-size charge corrections, 24 runs: 2 to 4 s each on 4 vCPUs (Intel Xeon), summing to 62 s.", "Its runs, timed or not, include those on the perfect crystal, and the semilocal search for the defect's structures."]}}